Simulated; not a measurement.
{"formula": "Ba3Y2F12", "space_group": "P4/mbm", "property": "lattice thermal conductivity", "of": {"temperature_K": 300}, "method": {"name": "the phonons' Boltzmann equation with three-phonon, four-phonon and isotope scattering, and wave-like tunnelling between branches, on forces from r²SCAN", "program": "The DFT code, phono3py 4.13 and FourPhonon 1.3, with our own scripts for the force constants", "known_error": "In our test of r²SCAN near 300 K on 7 crystals with such strongly damped phonons, it was typically a factor of 1.4 from the measured value, and mostly too low."}, "notes": ["The crystal is taken as perfectly ordered, and any mixing of its elements on one kind of site, as in a solid solution, would usually lower the conductivity, and greatly if their masses differ widely.", "The conductivity is a mean over directions, for the perfect lattice as it is at 0 K, whether or not that survives to this temperature.", "The force constants were fitted to the forces in 44 randomly displaced supercells, with Born charges found by perturbation theory with r²SCAN.", "The strongest bonds set the cubic forces' share, which says little of a loosely held atom.", "The carriers' medians are weighted by the heat that each mode carries, and that of the free path needn't be the product of the other two. These medians follow whichever modes still carry the heat, so more scattering can raise them.", "Branches are counted from the lowest at each wavevector.", "The phonons' mesh has 175 wavevectors, and a listed mode's share of the heat is that of all its equivalent wavevectors together. The modes nearest Γ also stand for the longer waves that the mesh misses, so their shares, and those of the lowest frequencies, depend on the mesh.", "Tunnelling between branches is in the conductivity, and is left out of the shares of the heat and of the medians.", "An element's sites are numbered in the order in which the structure lists them.", "Wavevectors q are in the reciprocal axes of the conventional cell.", "The remaining notes are on the crystal's structure and ground state.", "The gap of a halide in r²SCAN is typically 25 to 35% too narrow, by our tests."], "caution": "Some of these results are doubtful; see the notes after them.", "values": {"conductivity_W_per_m_K": 1.1, "conductivity_by_axis_W_per_m_K": {"a": 1.0, "b": 1.0, "c": 1.2}, "isotopically_pure_conductivity_W_per_m_K": 1.1, "conductivity_in_100_nm_grains_W_per_m_K": 1.0, "conductivity_by_axis_within_one_100_nm_grain_W_per_m_K": {"a": 0.94, "b": 0.94, "c": 1.2}, "frequency_below_which_heat_is_carried_in_100_nm_grains_cm-1": {"50%": 53, "90%": 362}, "percent_of_heat_by_the_lowest_three_branches_in_100_nm_grains": 44, "lattice_thermal_diffusivity_mm2_per_s": 0.46, "isochoric_heat_capacity_MJ_per_m3_K": 2.36, "heat_carriers": {"median_free_path_nm": 4.5, "median_speed_km_per_s": 1.8, "median_lifetime_ps": 2.5, "percent_of_heat_capacity_that_carries_half_the_heat": 1.3}, "frequency_below_which_heat_is_carried_cm-1": {"50%": 48, "90%": 358}, "percent_of_heat_by_frequency_cm-1": {"0 to 50": 51, "50 to 100": 17, "100 to 150": 7, "150 to 200": 4, "200 to 250": 3, "250 to 300": 3, "300 to 350": 4, "350 to 400": 6, "over 400": 5}, "percent_of_heat_by_branch": {"1": 11, "2": 18, "3": 20, "4": 6, "5": 4, "6": 1, "7 to 102": 41}, "modes_that_carry_the_most_heat": [{"branch": 3, "at": "q = (0, 0, 1/7)", "equivalent_wavevectors": 2, "frequency_cm-1": 38, "speed_km_per_s": 4.4, "lifetime_ps": 9.0, "percent_of_heat": 5.2}, {"branch": 3, "at": "q = (1/5, 0, 0)", "equivalent_wavevectors": 4, "frequency_cm-1": 28, "speed_km_per_s": 3.7, "lifetime_ps": 7.5, "percent_of_heat": 4.9}, {"branch": 3, "at": "q = (1/5, 0, 1/7)", "equivalent_wavevectors": 8, "frequency_cm-1": 45, "speed_km_per_s": 3.7, "lifetime_ps": 4.0, "percent_of_heat": 4.8}, {"branch": 2, "at": "q = (1/5, 0, 0)", "equivalent_wavevectors": 4, "frequency_cm-1": 14, "speed_km_per_s": 2.0, "lifetime_ps": 20, "percent_of_heat": 3.8}, {"branch": 2, "at": "q = (1/5, 0, 1/7)", "equivalent_wavevectors": 8, "frequency_cm-1": 24, "speed_km_per_s": 2.1, "lifetime_ps": 8.7, "percent_of_heat": 3.5}, {"branch": 3, "at": "q = (1/5, 1/5, 0)", "equivalent_wavevectors": 4, "frequency_cm-1": 38, "speed_km_per_s": 3.4, "lifetime_ps": 5.7, "percent_of_heat": 2.8}, {"branch": 2, "at": "q = (1/5, 1/5, 1/7)", "equivalent_wavevectors": 8, "frequency_cm-1": 28, "speed_km_per_s": 2.0, "lifetime_ps": 8.6, "percent_of_heat": 2.6}, {"branch": 4, "at": "q = (1/5, 1/5, 1/7)", "equivalent_wavevectors": 8, "frequency_cm-1": 51, "speed_km_per_s": 3.4, "lifetime_ps": 2.9, "percent_of_heat": 2.5}], "heat_capacity_weighted_anharmonic_linewidth_percent_of_frequency": 6.5, "cubic_forces_at_classical_thermal_displacements_percent_of_harmonic": 19, "four_phonon_percent_of_heat_carrying_phonons_scattering": 11, "tunnelling_percent_of_conductivity": 41}, "structure": {"cell": {"a": 9.624, "c": 5.755}, "sites": [["Ba", "2a", 0, 0, 0], ["Ba", "4h", 0.1785, 0.6785, 0.5], ["Y", "4g", 0.3661, 0.8661, 0], ["F", "4f", 0, 0.5, 0.2332], ["F", "4g", 0.198, 0.698, 0], ["F", "16l", 0.0608, 0.2189, 0.2622]], "relaxed_in": "r²SCAN", "starting_structure": "a calculated one from the Materials Project"}, "ground_state": {"method": "r²SCAN", "program": "dft", "energy_above_hull_meV_per_atom": 30, "magnetic_order": "none"}, "notes_on_the_results": {"notes": ["The conductivity would be 8% higher without four-phonon scattering, and unchanged in the relaxation-time approximation.", "Our own correction for the longest sound waves, which phono3py's mesh samples poorly, gives 8% of the conductivity.", "The grains' walls are taken to scatter every phonon. The conductivity in grains includes 0.44 W/(m K) of tunnelling, which was calculated again with the walls' scattering added to the modes' widths. The values by axis within one grain include tunnelling.", "Tunnelling isn't calculated again for the mean values without four-phonon scattering and with one isotope of each element, but is held at 0.44 W/(m K).", "By the fitted force constants, the lowest optical mode at Γ is 52 cm⁻¹, moving the atoms mostly perpendicular to c, with 57% of its kinetic energy on Ba (57% on Ba2) and 41% on F (24% on F2 and 17% on F3); and the lowest mode of the waves that double the cell, at Z, is 33 cm⁻¹, moving the atoms mostly perpendicular to c, with 39% of its kinetic energy on Ba (34% on Ba1), 38% on Y and 23% on F (17% on F3). Under 40 cm⁻¹ the fit can be off by tens of cm⁻¹, and can hide a weak instability. A mode can be low because its atoms are heavy, so these shares needn't show which atom is held most loosely.", "At 300 K its phonons are strongly damped. Heat then also shifts their frequencies, which is left out, and can change the value by a third or more.", "A separate calculation of its harmonic spectrum, by frozen waves, found no imaginary mode at its own wavevectors."]}, "run_times": {"this_property": ["Drawing of randomly displaced supercells: 3 s on 4 vCPUs (AMD EPYC).", "r²SCAN single point, 48 runs: from 12 s (102 atoms, 4 k-points) to 64 s (170 atoms, 4 k-points) on 16 vCPUs, summing to 19 min.", "r²SCAN DFPT permittivity and Born charges with their ground state (34 atoms, 16 k-points, further k-points of its own for the field's response): 25 s on 16 vCPUs (AMD EPYC).", "phono3py and FourPhonon, phonon Boltzmann transport with three-phonon scattering and randomly sampled four-phonon processes, after a fit of force constants to given forces (34 atoms, 175 three-phonon q-points): 4.3 min on 16 vCPUs (AMD EPYC).", "Together these used 6.4 vCPU-hours."]}}